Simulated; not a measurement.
{"what": "Modifying a surface, as before an etch: added O, on bare Ru(0001)", "coverage": "12 O atoms in the cell, which is 15.9 per nm², or 1 for each (1×1) cell of the unreconstructed face", "series": "The coverage changes, through 1, 3, 4, 6, 9, 12 and 18 in the cell.", "method": "Plane-wave PAW DFT in our DFT code, with a smooth cutoff centred on 570 eV, a shifted 4×4 mesh, a dipole correction, and Gaussian smearing of 0.2 eV, extrapolated to zero. Slabs and gases were relaxed in r²SCAN+rVV10. RPBE and rev-vdW-DF2 are single points on the r²SCAN+rVV10 structures and lattice, and of those only rev-vdW-DF2 has dispersion. The cell keeps the untreated lattice, so a modified layer can be strained. Energies have no zero-point, thermal or spin–orbit terms, and none is a barrier. Each slab's energy had a search for lower electronic states, spin-polarised ones included. Each gas is the lowest of a few shapes, in each functional's own lowest spin, which needn't be the measured ground state.", "starting_surface": "Ru₆₀, over 75.6 Å². The slab was cut from the bulk crystal, with 5 atomic layers. The lowest 2 are held at the bulk's places.", "search": "Basin hopping with short anneals, on the learned potentials PET-MAD-XS and PET-MAD-S (1.6), which have no spin, tried 24,346 structures, with the added atoms on the surface, in its bonds and beneath it. The lowest structures at a neighbouring coverage (after a further search) and with other added elements were also tried here, first on a learned potential. The surface's own atoms could move, but none was added or lost. A structure didn't count if a molecule had come off, if two like added atoms had bonded, if one lay among the held atoms, or if it stood over 6 Å above the starting top. DFT calculated 16 of them and relaxed 2, with PET-MAD-S choosing the optimiser's steps. DFT ranked them without spin, apart from the few that had a search for lower states, and then tried 2 of the others again with spin. The lowest in this cell needn't be the real surface's form, nor one that it can reach.", "known_errors": "This kind's check against measurements passed for structures, and missed for energies and levels. In r²SCAN+rVV10, 25 bond lengths of adatoms on metals, Si and Ge were off by a mean 1.3% (0.03 Å), and the commonest site was right in all 30 layers, though for I on Ni(100) the lowest structure was a rebuilt one, and not the measured overlayer. It overbound H, O, Cl and I on metals by a mean 12% of the bond to the free atom (0.41 eV in 14 cases, against a mark of 8%), and by 28% in the four with a halogen. On those 14, rev-vdW-DF2 erred by 12% and RPBE by 5%. They take the lowest calculated coverage, which can be below the measured one. In r²SCAN+rVV10, eight changes of a work function, ionisation energy or electron affinity were off by a mean 38% (0.51 eV, against a mark of 25%), and 11 of 12 measured signs were right. The largest error was 87% (2.6 eV), for O on diamond, where the search found a rebuilt layer that the real surface needn't have. Against nine measured enthalpies of reactions among main-group gases, the bare electronic energies were off by a mean 2% (0.16 eV) in r²SCAN+rVV10, 8% in RPBE, 5% in rev-vdW-DF2 and 2% in HSE06. Against four of tungsten's fluorides, which also lack spin–orbit coupling, r²SCAN+rVV10 overbound by a mean 7% (0.9 eV). Removal energies haven't been checked against measurements, and aren't etch rates. They can jump by several eV between coverages, with how well the hole heals. Of about 1,600 whose remaining atoms another calculation also reached, a fifth were over 10% lower with the rest in its lowest known form. RPBE's removal energies can be far below the others'. In one test each on Si, TiN and HfO₂, relaxing the slabs in RPBE at its own volume raised them by 1, 5 and 19% (up to 0.65 eV), which closed under a fifth of that difference. A second search, twice as hard and from another seed, ended over 0.05 eV a cell above or below the first in 3 of 78 plain overlayers, and in 33 of 76 rebuilt layers. Those 33 differed by a median 3% of the mean reaction energy (0.04 eV), and four by over 10%. On the same structures and one k-point, VASP differed from our DFT code by a mean 0.7% in both 173 reaction energies (0.01 eV) and 100 removal energies (0.03 eV). We relaxed two coverages of N on this face again in r²SCAN+rVV10, on a slab with two more free layers. That raised their mean energies from N₂ by 7 and 18% (0.10 and 0.03 eV), and moved their changes of the work function by under 10%.", "lowest_structure_in_r²SCAN+rVV10": "The added atoms lie on the surface, and break none of its back bonds.", "reaction_energies_eV (negative is downhill)": [{"reaction": "1/2 O₂(g) → O(surface)", "mean_from_the_starting_surface": {"r²SCAN+rVV10": -2.45, "RPBE": -1.77, "rev-vdW-DF2": -2.32}, "methods_on_its_sign": "they agree", "mean_from_9_to_12_in_the_cell": {"r²SCAN+rVV10": -1.73, "RPBE": -0.97, "rev-vdW-DF2": -1.56}}, {"reaction": "O(g) → O(surface)", "mean_from_the_starting_surface": {"r²SCAN+rVV10": -5.28, "RPBE": -4.67, "rev-vdW-DF2": -5.4}, "methods_on_its_sign": "they agree"}, {"reaction": "H₂O(g) → O(surface) + H₂(g)", "mean_from_the_starting_surface": {"r²SCAN+rVV10": 0.04, "RPBE": 0.59, "rev-vdW-DF2": 0.1}, "methods_on_its_sign": "they agree"}], "taking_off_an_atom": {"about": "The energy to take one atom of the surface into the gas, alone or with ligands from within 5 Å. PET-MAD-S ranked up to 12 unlike atoms that have enough within that reach, mostly with only their own and the nearest others, and DFT relaxed what the easiest of those left behind. That had no further search, so each value is an upper bound on its reaction's energy in this cell. A lone atom was taken from a modified site. Bonds and moves are net changes, since a like atom can drop into the hole. Only these products were tried.", "from_this_surface": [{"leaves_as": "Ru(g)", "its_unpaired_electrons_in_r²SCAN+rVV10": 4, "energy_eV": {"r²SCAN+rVV10": 8.68, "RPBE": 7.25, "rev-vdW-DF2": 8.79}, "methods_on_the_sign": "they agree", "bonds_cut": {"Ru–Ru": 9, "Ru–O": 3}, "atoms_tried": 1, "largest_move_of_the_rest_Å": 0.18}, {"leaves_as": "RuO₃(g)", "its_unpaired_electrons_in_r²SCAN+rVV10": 0, "energy_eV": {"r²SCAN+rVV10": 6.38, "RPBE": 2.89, "rev-vdW-DF2": 5.25}, "methods_on_the_sign": "they agree", "bonds_cut": {"Ru–O": 6, "Ru–Ru": 9}, "its_ligands": "It had 3 of its 3 ligands already.", "atoms_tried": 1, "largest_move_of_the_rest_Å": 0.19, "with_the_rest_in_its_lowest_known_form": {"about": "Another calculation reached a lower structure of the remaining atoms, by taking Ru off the surface with added O (9 in the cell). Getting there from this one may take several hops, which weren't calculated.", "energy_eV": {"r²SCAN+rVV10": 6.26, "RPBE": 2.63, "rev-vdW-DF2": 5.08}}}, {"leaves_as": "RuO₄(g)", "its_unpaired_electrons_in_r²SCAN+rVV10": 0, "energy_eV": {"r²SCAN+rVV10": 6.88, "RPBE": 2.82, "rev-vdW-DF2": 5.54}, "methods_on_the_sign": "they agree", "bonds_cut": {"Ru–Ru": 9, "Ru–O": 9}, "its_ligands": "It had 3 of its 4 ligands, and took 1 from other atoms.", "atoms_tried": 1, "largest_move_of_the_rest_Å": 0.19}], "from_the_starting_surface": [{"leaves_as": "Ru(g)", "its_unpaired_electrons_in_r²SCAN+rVV10": 4, "energy_eV": {"r²SCAN+rVV10": 8.33, "RPBE": 7.4, "rev-vdW-DF2": 8.71}, "methods_on_the_sign": "they agree", "bonds_cut": {"Ru–Ru": 9}, "atoms_tried": 1, "largest_move_of_the_rest_Å": 0.05}]}, "the_modified_layer": {"about": "All in r²SCAN+rVV10, as means over each group. For the surface's own atoms, two numbers are the values before and after the modification. Bonds are judged by distance. A back bond joins two of the starting surface's atoms, other than H and terminal groups, and counts as broken once it's 25% longer or another atom has gone into it. ICOHP (more negative for a stronger covalent bond, and not a bond energy) and the bond order ICOBI come from our DFT code's own, still provisional projection, and compare only between bonds of the same elements. Bader's charges are left out where their basins are in doubt. Löwdin's depend on the projection, and show only trends.", "added_atoms": [{"atoms": "12 O, bonded to 3 Ru, in an hcp hollow", "height_over_those_Å": 1.19, "Bader_charge_e": -0.77, "Löwdin_charge_e": -0.54, "O–Ru": {"length_Å": 1.963, "ICOHP_eV": -3.59, "ICOBI": 0.49}}], "lowest_and_highest_added_atom_over_the_starting_top_Å": [1.33, 1.33], "mean_distance_to_the_nearest_like_added_atom_Å": {"O": 2.7}, "the_surface's_atoms": [{"atoms": "12 Ru, bonded to 3 O of the added atoms", "rise_Å": 0.13, "Bader_charge_e": [-0.06, 0.76], "change_of_Löwdin_charge_e": 0.62, "back_bonds_an_atom": {"before": 9.0, "kept": 9.0}, "kept_back_bonds": {"to": "Ru", "length_Å": [2.656, 2.698], "ICOHP_eV": [-1.57, -1.19], "ICOBI": [0.358, 0.255]}}], "broken_back_bonds_in_the_cell": 0}, "levels_eV": {"work_function_before_and_after": {"r²SCAN+rVV10": [5.08, 6.51], "RPBE": [4.8, 6.03], "rev-vdW-DF2": [5.23, 6.47]}, "its_change": {"r²SCAN+rVV10": 1.43, "RPBE": 1.24, "rev-vdW-DF2": 1.24}}, "other_structures": {"others_that_r²SCAN+rVV10_relaxed_to_within_0.01_to_0.2_eV_a_cell": 0, "some_with_other_sites_or_bonds (which needn't be the next lowest)": [{"r²SCAN+rVV10_energy_above_this_one_eV_a_cell": 0.57, "added_atoms": "12 O bonded to 3 Ru. Broken bonds of the surface's own: 24. New ones: 24."}]}, "structure": {"about": "Relaxed in r²SCAN+rVV10, in Cartesian Å, and without its 36 deepest atoms.", "cell": [[9.343, 0.0, 0.0], [-4.671, 8.091, 0.0], [0.0, 0.0, 28.0]], "added": ["O 1.56 0.00 11.78", "O 6.23 0.00 11.78", "O 3.89 1.35 11.78", "O 6.23 2.70 11.78", "O -0.78 1.35 11.78", "O -0.78 6.74 11.78", "O 1.56 5.39 11.78", "O -0.78 4.05 11.78", "O 6.23 5.39 11.78", "O 3.89 4.05 11.78", "O 3.89 6.74 11.78", "O 1.56 2.70 11.78"], "others": ["Ru -1.56 5.39 10.58", "Ru 3.11 0.00 10.58", "Ru 0.78 6.74 10.58", "Ru 0.78 1.35 10.58", "Ru 0.78 4.05 10.58", "Ru 3.11 2.70 10.58", "Ru 3.11 5.39 10.58", "Ru 7.79 0.00 10.58", "Ru 5.45 6.74 10.58", "Ru 5.45 1.35 10.58", "Ru 5.45 4.05 10.58", "Ru 7.79 2.70 10.58", "Ru -0.78 4.05 8.37", "Ru 3.89 4.05 8.37", "Ru -0.78 6.74 8.37", "Ru 1.56 5.40 8.37", "Ru 1.56 0.00 8.37", "Ru 1.56 2.70 8.37", "Ru 3.89 1.35 8.37", "Ru 3.89 6.74 8.37", "Ru -3.11 5.40 8.37", "Ru 6.23 0.00 8.37", "Ru 6.23 2.70 8.37", "Ru -0.78 1.35 8.37"]}, "run_times": ["r²SCAN+rVV10 relaxation of the starting surface in our DFT code, with other functionals' single points (60 atoms): 1,466 s on 16 vCPUs (AMD EPYC).", "r²SCAN+rVV10 relaxations of a gas in our DFT code, with other functionals' single points, 7 runs (1 to 5 atoms): 29 to 1,510 s each on 8 vCPUs (AMD EPYC).", "relaxations with the treatment undone, on the learned potential PET-MAD-S (1.6): 29 s on 32 vCPUs (AMD EPYC).", "r²SCAN+rVV10 relaxations of the surfaces that products leave behind, in our DFT code, with other functionals' single points, 2 runs (59 to 67 atoms): 719 to 4,410 s each on 32 vCPUs (AMD EPYC).", "basin hopping on the learned potentials PET-MAD-XS and PET-MAD-S (1.6), 3 runs (72 atoms): 1,336 to 2,168 s each on 16 vCPUs (AMD EPYC, Intel Xeon).", "r²SCAN+rVV10 relaxations of a coverage's candidates in our DFT code, with other functionals' single points, 2 runs (72 atoms): 3,377 to 3,923 s each on 32 vCPUs (Intel Xeon).", "relaxations with a learned potential, and not DFT (72 atoms): 1 s on one shared H100."]}